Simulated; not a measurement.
{"formula": "In6MoO12", "space_group": "R-3", "property": "doping limits", "method": {"name": "r²SCAN supercells of the charged native defects, at one k-point, corrected for their size, and set against HSE06's band edges", "program": "VASP 6.6.1, with our DFT code for the band edges and the permittivity, and pydefect 0.10.1 for the correction", "known_error": "Where two crystals' limits differed by 0.75 eV or more, the one with the lower value had reached the higher measured carrier density in 26 of 26 p-type pairs, mostly against three oxides, and 36 of 47 n-type ones, and in wide gaps the limits can be too hopeful by 0.7 eV or more."}, "notes": ["The limits are from vacancies of In, Mo and O; the vacancy of a whole MoO₆ ion; interstitial In, Mo and O; the antisites O on Mo, O on In, Mo on O, Mo on In, In on O and In on Mo. Net charges are in brackets, with any spin. With its electrons paired, each is taken at its usual charges, or, if it has none, at growing charges of both signs, up to one that is too great for it, and beyond 4 only as far as its ions' full charges lead. Unpaired electrons are tried where one of those states has a level for them. A listed state needn't be the defect's stable one anywhere in the gap, and at a high charge may include carriers that the host traps beside it. No molecular ion was calculated as an interstitial. The supercell has 76 atoms, and its images lie 9.5 Å apart. There, at one mean-value k-point, away from Γ, VASP relaxed 125 defect structures with PBEsol, and then, with r²SCAN, each defect's best at each charge that it held. A relaxation stops, often at its first step in the second functional, once it is predicted to gain under 4 meV more in the first or 8 meV in the second, and that gain is counted. One that runs out of steps may have up to 50 meV left. The size correction (after Kumagai and Oba) uses a static permittivity of 21 to 99 by axis.", "A limit is the Fermi level at which the first of these native defects costs nothing, and says nothing of whether a dopant dissolves or is shallow.", "The remaining notes are on the crystal's structure and ground state.", "The gap in r²SCAN is typically 20 to 30% too narrow, by our tests."], "caution": "Some of these results are doubtful; see the notes after them.", "structure": {"cell": {"a": 9.508, "c": 8.951}, "sites": [["In", "18f", 0.0336, 0.2497, 0.6445], ["Mo", "3a", 0, 0, 0], ["O", "18f", 0.0172, 0.1768, 0.8814], ["O", "18f", 0.0195, 0.2187, 0.3946]], "relaxed_in": "r²SCAN", "starting_structure": "a calculated one from the Alexandria database"}, "values": {"host_band_gap_eV": 3.67, "p_type_limit_above_valence_band_eV": 2.29, "n_type_limit_below_conduction_band_eV": 0.39, "growth_for_these_limits": "the best for each doping", "are_only_lower_bounds": true}, "ground_state": {"method": "r²SCAN", "program": "our DFT code", "energy_above_hull_meV_per_atom": 32, "magnetic_order": "none"}, "notes_on_the_results": {"notes": ["Aligned by the mean electrostatic potential, HSE06's valence-band top lies 0.74 eV below r²SCAN's, and its conduction-band bottom 0.20 eV above r²SCAN's, whose gap is 2.73 eV with the supercell's settings. HSE06 can make a gap this wide too narrow, and both limits too hopeful. In our tests the limits were up to 0.7 eV too hopeful in main-group oxides and nitrides, and the gaps fell shortest in salts, while those of titanates and a tantalate were about right. The chemical potentials are bounded by the crystal's competing phases, calculated in our DFT code with r²SCAN at 0 K, and by O₂ at 1000 K and 1 bar, with free energies from CODATA and the NIST-JANAF tables. Any lower form of its own formula is ignored. These energies put the crystal 32 meV per atom above its competing phases of other formulas, so it is taken as level with them, which narrows the chemical potentials' range or fixes them.", "p-type limit: 2.29 eV, counted from the valence-band top into the gap. With the Fermi level there, Mo on In (3+) costs nothing. This is with chemical potentials, counted from the elements at 0 K, of −2.98 eV for In, −5.20 eV for Mo and −1.10 eV for O, in equilibrium with O₂ gas at 1000 K and 1 bar, solid In₂O₃ from the Materials Project and solid In₂Mo₃O₁₂ from the Materials Project.", "In that growth, with the Fermi level at the valence-band top, the formation energies, in the order in which the donors would pin it, are −6.88 eV for Mo on In (3+), −4.07 eV for Mo on In (2+, spin 1/2), −3.99 eV for the O vacancy (2+), −10.44 eV for the MoO₆ vacancy (6+), −10.34 eV for interstitial Mo (6+), −7.86 eV for interstitial Mo (5+, spin 1/2), −6.88 eV for In on O (5+), −6.69 eV for the MoO₆ vacancy (5+, spin 1/2), −6.15 eV for Mo on O (5+, spin 1/2), −3.60 eV for interstitial In (3+), −3.96 eV for In on O (4+, spin 1/2), −1.57 eV for In on O (3+), −1.94 eV for Mo on O (4+), −0.42 eV for interstitial In (2+, spin 1/2), 0.95 eV for Mo on O (3+, spin 1/2), 2.45 eV for O on Mo (5+, spin 1/2), 1.49 eV for In on O (2+, spin 1/2), 3.41 eV for O on In (2+, spin 3/2), 5.78 eV for O on Mo (3+, spin 3/2), 4.07 eV for Mo on O (2+), 8.67 eV for O on Mo (4+), 3.72 eV for interstitial In (+), 4.57 eV for O on In (+, spin 1), 5.86 eV for In on O (+), 12.70 eV for O on Mo (2+), 7.35 eV for Mo on O (+, spin 1/2) and 9.33 eV for O on Mo (+, spin 3/2). Where a defect costs more at a greater charge, by these energies it never takes that charge with the Fermi level in the gap. For Mo on O (6+), Mo on O (8+) and Mo on O (7+) there is only a rough estimate from PBEsol, by which each would pin the Fermi level later. Mo on In (3+) has 6 O at 1.83 to 2.19 Å, where In had 6 O at 2.07 to 2.29 Å.", "n-type limit: 0.39 eV, counted from the conduction-band bottom into the gap. With the Fermi level there, In on Mo (3−) costs nothing. This is with chemical potentials, counted from the elements at 0 K, of −1.38 eV for In, −2.00 eV for Mo and −2.17 eV for O, in equilibrium with solid In₂O₃ from the Materials Project, solid In₂Mo₃O₁₂ from the Materials Project and solid MoO₂ from the Materials Project.", "In that growth, with the Fermi level at the conduction-band bottom, the formation energies, in the order in which the acceptors would pin it, are −1.16 eV for In on Mo (3−), 0.25 eV for interstitial O (3−, spin 1/2), 0.47 eV for the In vacancy (3−), 2.05 eV for the Mo vacancy (6−), 0.80 eV for interstitial O (2−), 1.47 eV for In on Mo (2−, spin 1/2), 4.03 eV for the Mo vacancy (5−, spin 1/2), 5.77 eV for O on Mo (6−), 6.44 eV for O on Mo (5−, spin 1/2), 4.35 eV for O on In (3−), 2.94 eV for the In vacancy (2−, spin 1/2), 7.29 eV for O on Mo (4−), 2.66 eV for interstitial O (−, spin 1/2), 5.61 eV for O on In (2−, spin 1/2), 8.74 eV for O on Mo (3−, spin 1/2), 8.09 eV for Mo on O (2−), 10.88 eV for O on Mo (2−, spin 1), 7.02 eV for O on In (−), 8.06 eV for Mo on O (−, spin 1/2) and 12.92 eV for O on Mo (−, spin 3/2). Where a defect costs more at a greater charge, by these energies it never takes that charge with the Fermi level in the gap. In on Mo (3−) has 6 O at 2.16 Å, where Mo had 6 O at 1.92 Å.", "O on In (3+) is left out, since it doesn't hold that charge here, and takes electrons from the valence band or from distant atoms. O on Mo (8−), O on Mo (7−), O on In (5−), O on In (4−), Mo on O (4−), Mo on O (3−), In on O (−), In on Mo (5−) and In on Mo (4−) are left out, since each doesn't hold that charge here, and gives electrons to the conduction band or to distant atoms. Whether a defect holds a charge was tested only in PBEsol or r²SCAN, so a state that is left out might be held with the Fermi level between r²SCAN's band edge and HSE06's. A hole or an electron in a wide orbital that is made of a band's own states is taken to move with that band's edge from r²SCAN to HSE06. The formation energies above include that change, which is 0.20 eV for the MoO₆ vacancy (5+, spin 1/2), 0.40 eV for interstitial In (+), 2.98 eV for O on Mo (2+), 2.98 eV for O on Mo (4+) and 0.40 eV for In on O (+).", "A self-trapped electron in the perfect crystal, which isn't counted here, costs nothing with the Fermi level 0.64 eV below the conduction-band bottom, so by this method it pins the Fermi level there first."]}, "run_times": {"this_property": ["Our DFT code, r²SCAN single point (19 atoms, 54 k-points): 9 s on 4 vCPUs (Intel Xeon 6975P-C).", "Our DFT code, HSE06 single point with band energies (19 atoms, 54 k-points, bands at 3 k-points): 57 s on 16 vCPUs (AMD EPYC).", "Our DFT code, r²SCAN single point with band energies (19 atoms, 100 k-points, bands at 4 k-points): 5 s on 16 vCPUs (Intel Xeon).", "Our DFT code, r²SCAN DFPT Γ-point phonons, permittivity and Born charges with their ground state (19 atoms, 81 k-points, further k-points of its own for the field's response): 62 s on 16 vCPUs (AMD EPYC).", "Our DFT code, r²SCAN DFPT Γ-point phonons with their ground state (19 atoms, 275 k-points): 84 s on 16 vCPUs (AMD EPYC).", "pydefect, finite-size charge corrections, 182 runs: 2 to 4 s each on 4 vCPUs (Intel Xeon), summing to 6.7 min.", "Its runs, timed or not, include those on the perfect crystal, and any on an element, but not those behind its hull of competing phases."]}}